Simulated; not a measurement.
{"formula": "Ca10Ge16B6O51", "space_group": "Pba2", "property": "formation and cohesive energy", "units": {"formation energy": "eV per atom", "cohesive energy": "eV per atom"}, "notes": ["These energies are for 0 K, without zero-point motion, and without spin–orbit coupling unless their method names it.", "The starting structure is a measured one from the Crystallography Open Database, with 166 atoms in the primitive cell.", "A method without structure_from relaxed the crystal itself. Its time sums all of its runs on this crystal, with any search of magnetic orders. A method with structure_from starts from that ground state, whose runs its time leaves out, and so does one with relaxed_again_from, which then relaxes the crystal by its own method. Runs on elements and free atoms, which many crystals share, are mostly left out too. Machines differ, so like runs' times can differ severalfold. K-points are counted before symmetry."], "calculated": {"the local density approximation": [{"method": "LDA", "program": "our DFT code", "notes": ["Its PAW files were made for PBE, and in tests two programs' LDA formation energies typically differed by 0.01 eV per atom, and by 0.02 in oxides."], "values": {"formation energy": -2.575}, "vCPU_hours": 4.6, "longest_run": "Our DFT code, LDA single point with band energies (166 atoms, 8 k-points, bands at 52 k-points): 7.1 min on 16 vCPUs (Intel Xeon)"}], "GGAs": [{"method": "BLYP", "program": "our DFT code", "values": {"formation energy": -2.243}, "vCPU_hours": 4.8, "longest_run": "Our DFT code, BLYP single point (166 atoms, 8 k-points, spin-polarised): 4.8 min on 16 vCPUs (Intel Xeon)"}, {"method": "PBE", "program": "our DFT code", "values": {"formation energy": -2.205}, "vCPU_hours": 6.1, "longest_run": "Our DFT code, PBE single point with band energies (166 atoms, 8 k-points, bands at 23 k-points): 8.0 min on 16 vCPUs (Intel Xeon)"}, {"method": "PBEsol", "program": "our DFT code", "values": {"formation energy": -2.313}, "vCPU_hours": 5.5, "longest_run": "Our DFT code, PBEsol single point with band energies (166 atoms, 8 k-points, bands at 27 k-points): 7.9 min on 16 vCPUs (Intel Xeon)"}, {"method": "PBEsol", "program": "VASP 6.6.1", "values": {"formation energy": -2.322}}, {"method": "revPBE", "program": "our DFT code", "values": {"formation energy": -2.054}, "vCPU_hours": 4.2, "longest_run": "Our DFT code, revPBE single point with band energies (166 atoms, 8 k-points, bands at 27 k-points): 5.0 min on 16 vCPUs (AMD EPYC)"}, {"method": "RPBE", "program": "our DFT code", "values": {"formation energy": -2.042}, "vCPU_hours": 5.1, "longest_run": "Our DFT code, RPBE single point with band energies (166 atoms, 8 k-points, bands at 23 k-points): 6.5 min on 16 vCPUs (Intel Xeon)"}], "GGAs with dispersion forces": [{"method": "optB86b-vdW", "program": "VASP 6.6.1", "values": {"formation energy": -2.388}}, {"method": "optB88-vdW", "program": "VASP 6.6.1", "values": {"formation energy": -2.432}}, {"method": "PBE+D3", "program": "our DFT code", "values": {"formation energy": -2.286}, "vCPU_hours": 8.0, "longest_run": "Our DFT code, PBE+D3 single point with band energies (166 atoms, 8 k-points, bands at 23 k-points): 9.7 min on 16 vCPUs (Intel Xeon)"}, {"method": "rev-vdW-DF2", "program": "VASP 6.6.1", "values": {"formation energy": -2.366}}, {"method": "revPBE+D3", "program": "our DFT code", "values": {"formation energy": -2.214}, "vCPU_hours": 6.7, "longest_run": "Our DFT code, revPBE+D3 relaxation (166 atoms, 8 k-points, 7 steps): 9.0 min on 16 vCPUs (Intel Xeon)"}, {"method": "rVV10", "program": "VASP 6.6.1", "values": {"formation energy": -2.343}}, {"method": "vdW-DF-cx", "program": "VASP 6.6.1", "values": {"formation energy": -2.353}}, {"method": "vdW-DF3-opt2", "program": "VASP 6.6.1", "values": {"formation energy": -2.401}}], "meta-GGAs": [{"method": "LAK", "program": "VASP 6.6.1", "values": {"formation energy": -2.431}}, {"method": "MS2", "program": "VASP 6.6.1", "values": {"formation energy": -2.333}}, {"method": "r²SCAN", "program": "our DFT code", "values": {"formation energy": -2.43, "cohesive energy": 5.62}, "vCPU_hours": 5.2, "longest_run": "Our DFT code, r²SCAN single point with band energies (166 atoms, 8 k-points, bands at 23 k-points): 4.5 min on 16 vCPUs (AMD EPYC)"}, {"method": "r²SCAN+D3", "program": "our DFT code", "values": {"formation energy": -2.471}, "vCPU_hours": 7.5, "longest_run": "Our DFT code, r²SCAN+D3 single point with band energies (166 atoms, 8 k-points, bands at 52 k-points): 9.4 min on 16 vCPUs (Intel Xeon)"}, {"method": "r²SCAN+D4", "program": "our DFT code", "values": {"formation energy": -2.47}, "vCPU_hours": 6.4, "longest_run": "Our DFT code, r²SCAN+D4 single point with band energies (166 atoms, 8 k-points, bands at 27 k-points): 10 min on 16 vCPUs (Intel Xeon)"}, {"method": "r²SCAN+rVV10", "program": "our DFT code", "values": {"formation energy": -2.488, "cohesive energy": 5.74}, "vCPU_hours": 5.7, "longest_run": "Our DFT code, r²SCAN+rVV10 single point with band energies (166 atoms, 8 k-points, bands at 52 k-points): 8.8 min on 16 vCPUs (AMD EPYC)"}], "hybrid functionals": [{"method": "B3LYP", "program": "our DFT code", "values": {"formation energy": -2.379}, "vCPU_hours": 18, "longest_run": "Our DFT code, B3LYP relaxation (166 atoms, 3 k-points, 7 steps): 11 min on 32 vCPUs (Intel Xeon)"}, {"method": "HSE06", "program": "our DFT code", "values": {"formation energy": -2.309}, "vCPU_hours": 18, "longest_run": "Our DFT code, r²SCAN single point with band energies (166 atoms, 8 k-points, bands at 27 k-points): 13 min on 16 vCPUs (Intel Xeon)"}, {"method": "HSE06+D3", "program": "our DFT code", "values": {"formation energy": -2.391}, "vCPU_hours": 14, "longest_run": "Our DFT code, r²SCAN+rVV10 single point with band energies (166 atoms, 8 k-points, bands at 52 k-points): 9.0 min on 16 vCPUs (Intel Xeon)"}, {"method": "HSEsol", "program": "our DFT code", "values": {"formation energy": -2.403}, "vCPU_hours": 126, "longest_run": "Our DFT code, HSEsol single point (166 atoms, 4 k-points): 2.4 h on 32 vCPUs (AMD EPYC)"}, {"method": "PBE0", "program": "our DFT code", "values": {"formation energy": -2.319}, "vCPU_hours": 14, "longest_run": "Our DFT code, PBE0 single point with band energies (166 atoms, 4 k-points, bands at 1 k-point): 7.4 min on 32 vCPUs (Intel Xeon)"}, {"method": "r²SCAN0", "program": "our DFT code", "values": {"formation energy": -2.469}, "vCPU_hours": 16, "longest_run": "Our DFT code, r²SCAN single point with band energies (166 atoms, 8 k-points, bands at 52 k-points): 12 min on 16 vCPUs (Intel Xeon)"}, {"method": "r²SCANh", "program": "our DFT code", "values": {"formation energy": -2.446}, "vCPU_hours": 15, "longest_run": "Our DFT code, r²SCANh relaxation (166 atoms, 3 k-points, 5 steps): 9.7 min on 32 vCPUs (Intel Xeon)"}]}, "without_a_value": [{"methods": ["HSE06 in VASP"], "why": "Our set-up doesn't run it: That cell is over our size limit for HSE06, which counts the cell's volume and its electrons."}, {"methods": ["AM05 in VASP", "vdW-DF2 in VASP", "r²SCAN in VASP", "r²SCAN in ABINIT", "PBE in VASP", "SCAN in VASP", "revTPSS in VASP"], "why": "It gave no result. It was stopped before it finished."}, {"methods": ["BEEF-vdW in VASP"], "why": "It gave no result. VASP was stopped at our time limit for one cycle."}, {"methods": ["r²SCAN-L in VASP"], "why": "Our set-up doesn't run it."}, {"methods": ["OFR2 in VASP"], "why": "Our set-up doesn't run it."}]}